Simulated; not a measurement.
{"material": "amorphous SiO₂/largely crystalline HfO₂ with an oxide layer of 50% In and 50% Mo", "family": "dipole layers between amorphous silica and largely crystalline hafnia", "design": {"dopant": "Mo", "codopant": "In", "share": 50}, "added_cations_1e14_per_cm2": {"In": 3.63, "Mo": 3.63}, "method": "Learned potentials made this structure. NEP89 quenched the two films, and PET-MAD relaxed them, and then, with every mass set to 25 u, melted the middle of the stack at 5000 K, held it at 3200 K for 4.5 ps, cooled it to 1400 K in 9 ps and then to 100 K, and relaxed it. r²SCAN at 500 eV (PAW, Γ point, dipole correction) then relaxed it for up to 12 steps, towards 0.12 eV/Å. Atoms tagged 0 stayed where the potentials put them, and those tagged 2 moved as one body. The undoped stacks' and crystalline oxides' values were calculated beforehand in the DFT code, with the same PAW files. A threshold shift is the vacuum step of a blank, which is the same stack with a layer of HfO₂, less this stack's.", "check_against_measurements": "This method missed its check: for six elements, differences between mean shifts were 0.32 V off, where 0.25 was allowed and predicting no change gives 0.44. That supports a large change's direction, and not its size. The other quantities are unchecked. No measured shift was compared for In. No measured shift was compared for Mo.", "limits": "There is no silicon channel, gate metal or fixed charge, and the layer was put at the interface by hand. The potentials have no explicit long-range electrostatics. PET-MAD's energies favour large dipoles more than r²SCAN's do, so it probably exaggerates differences between layers. The slab's free faces can set its gap. The melt's height is fixed by an assumed volume for each oxide, which the added thickness mostly repeats.", "note": "This is one small glass. Its step scatters from glass to glass by 0.6 to 1.2 V, depending on the layer, so only the mean of many is a prediction. A state's shares are as the DFT code divides it among the atoms, and another division would give other shares.", "zero_of_the_shifts": "The blank only adds HfO₂ to HfO₂, which should shift nothing, yet its vacuum step lies 0.26 ± 0.05 V from that of the stack with no layer, for an unknown cause. So the zero of these shifts is unsure by about that much, and those from the blank were mostly more negative than the measured ones. This layer's mean shift is negative from the blank and positive from the stack with no layer, so the calculation doesn't show which way it moves a threshold.", "threshold_shift_of_all_cells_V": {"mean": -0.236, "standard_error": 0.079, "cells": 126, "mean_from_the_stack_with_no_layer": 0.022}, "r2SCAN": {"vacuum_step_hafnia_less_silica_eV": -1.594, "slab_gap_eV": 2.842, "highest_filled_state_shares": {"O": 0.95, "Si": 0.01, "Hf": 0.03, "In": 0.01, "Mo": 0.0}, "lowest_empty_state_shares": {"O": 0.36, "Si": 0.01, "Hf": 0.01, "In": 0.01, "Mo": 0.6}, "threshold_shift_V": 0.198, "largest_force_left_eV_per_angstrom": 0.083, "dopants": {"In": {"effective_coordination_number": 5.19, "oxygen_bond_angstrom": 2.14, "share_of_its_oxygens_on_Si": 0.18, "share_of_its_oxygens_on_Hf": 0.53}, "Mo": {"effective_coordination_number": 4.08, "oxygen_bond_angstrom": 1.807, "share_of_its_oxygens_on_Si": 0.12, "share_of_its_oxygens_on_Hf": 0.35}}, "Si_O_Si_bridges": 45, "oxygens_on_one_Si": 6, "O_O_bonds": 0}, "structure_from_the_learned_potentials": {"cell_angstrom": [10.5, 10.5, 30.0], "elements": "O O Si O Si O O O O O Si Si O O O O O O O Si O O Si O O O O O Si O O O O Si O Si O Si O O Si O O O Si O O O Si O Si Si Si Si Si O O O O O O O O O Si Si Si Si O Si O Si O O O Hf O O O O O O O Hf Hf O O O O O Hf Hf O O O O O O Hf Hf O O Hf O Hf O O Hf Hf O Hf Hf O O Hf O Hf O O Hf O O O O O O Hf O Hf O O Hf O O O Hf O Hf Hf O O Hf Hf O O O O In O Mo O In Mo O O O Mo O O O O O In O O O O O In Mo", "tags": "11101100100001111100010011001010101110101001101101000000001100000111111121221212111222211121221111211111122112211222122221212222112211121122211211111111111111111111111111", "positions_angstrom": [[2.369, 3.515, 11.94], [10.212, 4.67, 9.512], [2.278, 0.367, 9.53], [2.556, 7.418, 8.711], [1.466, 2.178, 11.984], [5.409, 0.087, 12.261], [2.048, 0.667, 7.884], [3.734, 3.728, 5.95], [1.398, 9.563, 9.866], [0.396, 8.59, 7.666], [4.088, 7.032, 8.36], [5.14, 9.681, 6.831], [4.251, 5.845, 7.273], [1.956, 1.169, 13.172], [7.764, 1.789, 12.888], [2.416, 10.034, 15.18], [0.2, 7.313, 9.862], [0.778, 5.604, 11.694], [7.866, 5.01, 7.561], [4.957, 4.532, 6.635], [5.914, 10.472, 8.033], [8.353, 10.426, 9.14], [1.022, 4.642, 8.524], [4.654, 8.32, 7.571], [6.768, 1.273, 10.571], [6.169, 9.095, 10.153], [7.579, 8.41, 7.862], [7.849, 2.363, 8.301], [8.913, 2.696, 12.096], [9.134, 9.117, 5.789], [10.476, 2.643, 12.518], [1.551, 3.405, 7.612], [7.064, 4.334, 9.92], [1.189, 8.236, 9.014], [5.871, 2.587, 15.786], [10.178, 5.97, 10.542], [4.416, 8.211, 11.683], [7.139, 3.821, 8.381], [3.837, 5.409, 16.904], [9.204, 5.132, 5.418], [2.224, 4.968, 11.259], [6.347, 9.361, 5.756], [3.873, 10.435, 6.158], [2.231, 4.886, 9.609], [4.778, 6.671, 11.267], [7.524, 7.031, 5.675], [6.171, 5.996, 11.804], [1.662, 1.533, 10.486], [2.306, 0.413, 6.3], [3.782, 10.425, 10.081], [7.704, 5.474, 6.013], [7.001, 9.549, 8.856], [0.225, 5.644, 5.806], [2.143, 3.384, 6.07], [7.676, 8.526, 6.236], [5.615, 3.677, 7.852], [6.231, 4.824, 5.606], [2.024, 1.841, 5.567], [4.918, 6.609, 9.653], [9.135, 2.127, 10.578], [0.423, 7.21, 5.35], [0.58, 5.734, 7.4], [1.295, 9.807, 5.634], [1.266, 4.502, 5.241], [0.193, 8.676, 6.075], [7.328, 6.591, 16.013], [7.47, 5.199, 11.224], [8.066, 1.44, 9.604], [8.65, 6.287, 10.952], [6.966, 0.586, 12.057], [1.654, 2.937, 15.293], [4.876, 9.634, 11.024], [9.186, 6.805, 22.924], [0.257, 3.104, 17.606], [7.436, 9.558, 24.698], [5.689, 8.269, 24.318], [3.897, 10.418, 21.035], [2.19, 4.285, 22.734], [5.322, 7.88, 19.519], [3.94, 1.875, 24.756], [7.315, 0.229, 15.042], [5.756, 0.403, 19.242], [5.938, 2.87, 18.815], [9.192, 3.026, 24.322], [0.438, 0.441, 23.224], [5.694, 4.277, 22.737], [0.442, 1.875, 24.751], [1.892, 2.372, 19.739], [0.471, 0.222, 20.989], [7.332, 2.962, 20.925], [9.187, 8.27, 24.316], [9.269, 9.246, 20.545], [3.933, 9.559, 24.692], [7.437, 7.117, 24.744], [2.276, 10.477, 18.88], [6.786, 5.076, 16.273], [3.992, 5.381, 21.111], [8.522, 5.042, 18.823], [7.438, 5.686, 23.218], [7.565, 1.508, 19.49], [7.509, 0.228, 21.102], [4.124, 2.839, 20.693], [5.786, 9.478, 20.632], [0.413, 5.087, 20.908], [2.039, 9.414, 20.664], [3.935, 7.119, 24.744], [3.938, 4.314, 24.69], [2.4, 4.087, 20.67], [0.403, 1.388, 18.778], [0.433, 9.56, 24.688], [3.936, 5.688, 23.218], [7.352, 6.85, 19.261], [7.363, 5.533, 21.05], [7.442, 1.873, 24.759], [3.938, 0.441, 23.23], [0.44, 4.316, 24.685], [5.312, 4.06, 17.226], [5.692, 9.528, 22.739], [2.188, 6.807, 22.92], [5.692, 3.023, 24.324], [2.191, 1.555, 22.936], [7.906, 1.691, 17.395], [5.688, 6.801, 22.928], [0.444, 8.159, 20.945], [2.185, 9.531, 22.734], [9.19, 4.28, 22.734], [2.191, 3.027, 24.32], [5.691, 1.552, 22.943], [3.941, 1.514, 19.12], [10.122, 1.015, 14.734], [9.188, 1.556, 22.938], [7.439, 0.438, 23.231], [2.375, 5.251, 19.043], [7.044, 7.416, 17.37], [0.522, 5.844, 17.252], [2.187, 8.271, 24.313], [2.542, 7.757, 19.614], [5.691, 4.151, 20.581], [0.437, 5.69, 23.212], [7.442, 4.314, 24.692], [9.182, 9.53, 22.738], [8.997, 4.203, 20.61], [3.923, 6.718, 18.584], [0.438, 7.12, 24.74], [3.601, 2.894, 17.69], [9.46, 2.491, 19.76], [9.644, 8.632, 15.098], [7.886, 8.957, 14.06], [7.462, 8.277, 20.732], [7.492, 1.87, 15.692], [9.214, 0.093, 19.024], [9.284, 4.432, 16.951], [1.272, 1.249, 14.971], [3.503, 5.807, 11.743], [8.242, 4.165, 12.219], [1.199, 0.737, 16.868], [2.73, 9.787, 16.935], [3.562, 8.222, 17.171], [1.299, 6.978, 14.852], [9.251, 7.619, 19.149], [8.98, 6.272, 15.912], [5.596, 5.396, 18.888], [2.02, 4.207, 17.127], [6.865, 7.351, 14.684], [4.064, 0.37, 17.179], [0.957, 8.524, 17.21], [7.913, 9.796, 12.244], [8.652, 3.169, 15.286], [0.642, 6.707, 19.329], [0.161, 7.449, 15.99]]}, "structure_after_r2SCAN": {"cell_angstrom": [10.5, 10.5, 30.0], "elements": "O O Si O Si O O O O O Si Si O O O O O O O Si O O Si O O O O O Si O O O O Si O Si O Si O O Si O O O Si O O O Si O Si Si Si Si Si O O O O O O O O O Si Si Si Si O Si O Si O O O Hf O O O O O O O Hf Hf O O O O O Hf Hf O O O O O O Hf Hf O O Hf O Hf O O Hf Hf O Hf Hf O O Hf O Hf O O Hf O O O O O O Hf O Hf O O Hf O O O Hf O Hf Hf O O Hf Hf O O O O In O Mo O In Mo O O O Mo O O O O O In O O O O O In Mo", "tags": "11101100100001111100010011001010101110101001101101000000001100000111111121221212111222211121221111211111122112211222122221212222112211121122211211111111111111111111111111", "positions_angstrom": [[2.391, 3.474, 11.933], [10.212, 4.662, 9.51], [2.292, 0.36, 9.515], [2.556, 7.418, 8.711], [1.497, 2.13, 11.903], [5.475, 0.019, 12.278], [2.048, 0.667, 7.884], [3.734, 3.728, 5.95], [1.413, 9.56, 9.868], [0.396, 8.59, 7.666], [4.088, 7.032, 8.36], [5.14, 9.681, 6.831], [4.251, 5.845, 7.273], [2.043, 0.976, 12.918], [7.873, 1.638, 12.942], [2.691, 9.762, 14.862], [0.206, 7.302, 9.875], [0.792, 5.568, 11.702], [7.866, 5.01, 7.561], [4.957, 4.532, 6.635], [5.914, 10.472, 8.033], [8.344, 10.434, 9.142], [1.022, 4.642, 8.524], [4.654, 8.32, 7.571], [6.799, 1.287, 10.617], [6.159, 9.09, 10.141], [7.579, 8.41, 7.862], [7.849, 2.363, 8.301], [8.958, 2.635, 12.123], [9.134, 9.117, 5.789], [10.529, 2.568, 12.51], [1.551, 3.405, 7.612], [7.092, 4.321, 9.922], [1.189, 8.236, 9.014], [6.321, 2.201, 15.53], [10.196, 5.951, 10.552], [4.423, 8.178, 11.682], [7.139, 3.821, 8.381], [4.202, 5.038, 16.587], [9.204, 5.132, 5.418], [2.238, 4.934, 11.264], [6.347, 9.361, 5.756], [3.873, 10.435, 6.158], [2.23, 4.875, 9.613], [4.787, 6.639, 11.266], [7.524, 7.031, 5.675], [6.173, 5.95, 11.797], [1.651, 1.579, 10.373], [2.306, 0.413, 6.3], [3.785, 10.425, 10.115], [7.704, 5.474, 6.013], [7.001, 9.549, 8.856], [0.225, 5.644, 5.806], [2.143, 3.384, 6.07], [7.676, 8.526, 6.236], [5.615, 3.677, 7.852], [6.231, 4.824, 5.606], [2.024, 1.841, 5.567], [4.917, 6.6, 9.651], [9.153, 2.112, 10.586], [0.423, 7.21, 5.35], [0.58, 5.734, 7.4], [1.295, 9.807, 5.634], [1.266, 4.502, 5.241], [0.193, 8.676, 6.075], [7.69, 6.256, 15.708], [7.481, 5.145, 11.254], [8.07, 1.448, 9.61], [8.681, 6.226, 11.032], [7.03, 0.485, 12.039], [1.837, 2.595, 15.077], [4.878, 9.607, 11.038], [9.549, 6.377, 22.625], [0.632, 2.763, 17.444], [7.799, 9.13, 24.398], [6.052, 7.841, 24.019], [4.258, 10.002, 20.744], [2.553, 3.857, 22.435], [5.666, 7.498, 19.214], [4.303, 1.447, 24.457], [7.704, -0.168, 14.949], [6.122, 0.018, 18.936], [6.311, 2.488, 18.491], [9.555, 2.598, 24.023], [0.801, 0.013, 22.924], [6.057, 3.849, 22.438], [0.805, 1.447, 24.452], [2.3, 1.941, 19.46], [0.843, -0.187, 20.67], [7.686, 2.563, 20.612], [9.55, 7.842, 24.017], [9.616, 8.842, 20.244], [4.296, 9.131, 24.393], [7.8, 6.69, 24.445], [2.663, 10.052, 18.563], [7.098, 4.759, 15.932], [4.359, 4.968, 20.824], [8.864, 4.634, 18.533], [7.801, 5.258, 22.919], [7.924, 1.12, 19.175], [7.871, -0.175, 20.797], [4.507, 2.443, 20.372], [6.142, 9.09, 20.326], [0.779, 4.689, 20.615], [2.407, 9.009, 20.358], [4.298, 6.692, 24.445], [4.301, 3.887, 24.39], [2.78, 3.68, 20.372], [0.753, 1.006, 18.534], [0.796, 9.133, 24.389], [4.299, 5.26, 22.919], [7.697, 6.457, 18.964], [7.721, 5.132, 20.755], [7.805, 1.445, 24.46], [4.302, 0.013, 22.931], [0.803, 3.888, 24.386], [5.694, 3.697, 16.91], [6.055, 9.1, 22.44], [2.552, 6.38, 22.621], [6.055, 2.596, 24.025], [2.554, 1.128, 22.636], [8.402, 1.465, 17.114], [6.051, 6.374, 22.628], [0.807, 7.761, 20.636], [2.548, 9.103, 22.435], [9.553, 3.852, 22.435], [2.554, 2.599, 24.021], [6.054, 1.124, 22.643], [4.304, 1.134, 18.787], [10.313, 0.652, 14.59], [9.552, 1.128, 22.639], [7.802, 0.01, 22.932], [2.764, 4.846, 18.752], [7.395, 7.049, 17.085], [0.902, 5.48, 16.957], [2.55, 7.844, 24.014], [2.88, 7.36, 19.27], [6.057, 3.756, 20.269], [0.8, 5.262, 22.913], [7.806, 3.886, 24.393], [9.545, 9.103, 22.438], [9.358, 3.804, 20.319], [4.279, 6.361, 18.234], [0.801, 6.692, 24.441], [3.973, 2.521, 17.369], [9.837, 2.067, 19.56], [10.123, 8.178, 14.542], [8.261, 8.681, 13.792], [7.809, 7.88, 20.43], [7.958, 1.542, 15.394], [9.561, -0.307, 18.72], [9.682, 4.078, 16.679], [1.485, 0.906, 14.749], [3.516, 5.774, 11.745], [8.201, 4.061, 12.244], [1.527, 0.389, 16.627], [3.063, 9.443, 16.618], [3.888, 7.868, 16.823], [1.741, 6.476, 14.578], [9.604, 7.213, 18.87], [9.341, 5.936, 15.643], [5.946, 5.015, 18.58], [2.385, 3.839, 16.84], [7.262, 7.047, 14.387], [4.418, 0.003, 16.839], [1.279, 8.177, 16.81], [8.001, 9.71, 12.092], [9.053, 2.928, 15.003], [0.994, 6.291, 19.03], [0.547, 7.053, 15.606]]}, "run_times": ["melt and quench of 2 cells with the learned potential PET-MAD, 64 runs (170 atoms): 1,964 to 9,350 s each on 4 vCPUs (AMD EPYC, Intel Xeon).", "r²SCAN relaxation, 128 runs (170 atoms): 116 to 1,309 s each on 16 vCPUs (AMD EPYC, Intel Xeon).", "HSE06 single point, 4 runs (170 atoms): 805 to 995 s each on 16 vCPUs (Intel Xeon)."]}